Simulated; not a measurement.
{"formula": "Hf6CO", "space_group": "P-31c", "property": "dilute substitutional solute", "of": {"solute": "Al"}, "method": {"name": "r²SCAN supercell, relaxed in a fixed cell and corrected for its strain", "program": "dft", "known_error": "In pure non-magnetic metals, plain r²SCAN missed 22 measured heats of solution by 0.13 eV on average and up to 0.5, 32 changes of volume by 0.6 Å³ and up to 3.8, with transition metals' the worst, and 18 bindings with a vacancy by 0.07 eV and up to 0.2, and all three heats at saturation were 0.3 to 0.7 eV too high; no compound was checked."}, "notes": ["One atom of Al took the place of one of Hf or O or C in a supercell of 48 atoms that repeats every 9.7 Å, and the atoms were relaxed in the fixed cell. Each of three unlike sites was calculated.", "The values leave out spin–orbit coupling."], "values": {"replaces": "Hf", "heat_of_solution_from_its_element_eV": 0.85, "chemical_potential_of_the_replaced_atom_for_that_heat_from_its_element_eV": -0.06, "heat_of_solution_at_saturation_eV": 1.85, "change_of_volume_Å3_per_solute_atom": -4.1}, "structure": {"cell": {"a": 5.595, "c": 10.437}, "sites": [["Hf", "12i", 0.0093, 0.3307, 0.1236], ["C", "2b", 0, 0, 0], ["O", "2c", "1/3", "2/3", 0.25]], "relaxed_in": "r²SCAN", "starting_structure": "a calculated one from the Alexandria database"}, "ground_state": {"method": "r²SCAN", "program": "dft", "energy_above_hull_meV_per_atom": 43, "magnetic_order": "none"}, "notes_on_the_results": {"notes": ["Its heat of solution on Hf is 0.85 eV, counted from fcc Al (space group Fm-3m). By these energies the host lies above a mixture of other phases, and so can't grow in equilibrium. The conditions that those would set stand in for its growth, with a chemical potential, counted from the element at 0 K, of −0.06 eV for Hf. The heat would be 2.62 eV on O and 2.91 eV on C. At saturation the heat on Hf is 1.85 eV, with chemical potentials, counted from the elements at 0 K, of −0.99 eV for Al and −0.06 eV for Hf, in equilibrium with solid Hf₃C₂ from Alexandria, solid HfO₂ from the Materials Project, solid Hf₆O (structure by analogy) and solid Hf₃AlC from Alexandria. That heat depends on how stable solid Hf₃C₂, solid Hf₆O and solid Hf₃AlC really are, for which only a predicted structure was used. The higher the heat at saturation, the less dissolves. The host lies 43 meV per atom above its competing phases of other formulas, and is taken as level with them for the chemical potentials, which is a convention: setting them by the host and some of those phases could move a heat by many times that much.", "With the Al on Hf, relaxing moves the nearest atoms: 1 C by 0.01 Å outwards; 1 O by 0.21 Å outwards. The Al ends 0.25 Å off the site, and as nearest neighbours has 1 C at 2.09 Å and 1 O at 2.73 Å. By the cell's stress and the host's bulk modulus, each atom of Al would shrink the crystal by 4.1 Å³, or 23% of a mean atom's volume. This state has no moments, and no run started with one on the solute.", "On O the Al would change the volume by +19.0 Å³, and has 6 Hf at 2.57 Å. On C it would change the volume by +14.7 Å³, and has 6 Hf at 2.54 Å.", "No site between the atoms was calculated. Each cell was relaxed again after the Al had been pushed 0.3 Å off its place, so that no symmetry could hold it. That gained no more than 0.02 eV. A lower form may still have been missed. Zero-point motion and the entropy of vibrations are left out."]}, "run_times": {"this_property": ["Choice of a supercell: 2 s on 16 vCPUs (Intel Xeon).", "r²SCAN single point, 6 runs: from 65 s to 4.0 min (both of those: 48 atoms, 180 k-points) on 16 vCPUs, summing to 12 min.", "r²SCAN relaxation in a fixed cell, 9 runs (48 atoms, 18 k-points): from 20 s (4 steps) to 87 s (7 steps) on 16 vCPUs, summing to 8.2 min.", "Together these used 5.5 vCPU-hours.", "Its runs, timed or not, include those on the perfect crystal, but not any shared ones behind its elements' energies and its competing phases."]}}